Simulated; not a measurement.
{"formula": "In2Te3", "space_group": "Cm", "property": "electric field gradients and quadrupole couplings", "method": {"name": "r²SCAN+rVV10", "program": "dft", "known_error": "In our tests on 74 crystals, 83 quadrupole couplings of various elements lay typically 10% from the measured ones, and within 25% four times in five, though small ones can be far off."}, "notes": ["The gradients are for atoms at rest. Vzz is the tensor's principal value of largest size. A coupling is the size of eQVzz/h, for the isotope's tabulated quadrupole moment Q (Stone, IAEA, INDC(NDS)-0833, 2021). A site's number counts its element's sites in the structure's order.", "Spin–orbit coupling is left out, which can move the gradients at and beside In and Te. In our tests it moved some heavy elements' by next to nothing, and Bi's in Bi₂Se₃ by over half.", "The remaining notes are on the crystal's structure and ground state.", "With spin–orbit coupling a gap in r²SCAN+rVV10 is usually too narrow, so it needn't be nearer the real one than the gap without."], "caution": "Some of these results are doubtful; see the notes after them.", "values": {"sites": {"In1": {"Vzz_1e21_V_per_m2": -2.16, "asymmetry": 0.57, "Vzz_axis": "along b", "isotope": "115In", "quadrupole_coupling_size_MHz": 40.3, "highest_NQR_line_MHz": 6.53}, "In2": {"Vzz_1e21_V_per_m2": -10.2, "asymmetry": 0.38, "Vzz_axis": "towards a neighbouring Te", "isotope": "115In", "quadrupole_coupling_size_MHz": 190, "highest_NQR_line_MHz": 31.3}, "Te1": {"Vzz_1e21_V_per_m2": 21.1, "asymmetry": 0.23}, "Te2": {"Vzz_1e21_V_per_m2": -26.1, "asymmetry": 0.84}, "Te3": {"Vzz_1e21_V_per_m2": -8.99, "asymmetry": 0.75}}}, "structure": {"cell": {"a": 7.548, "b": 4.26, "c": 10.319, "beta": 87.28}, "sites": [["In", "2a", 0, 0, 0], ["In", "2a", 0.2747, 0, 0.5891], ["Te", "2a", -0.0414, 0, 0.4523], ["Te", "2a", 0.4959, 0, 0.8009], ["Te", "2a", 0.6729, 0, 0.1419]], "relaxed_in": "r²SCAN+rVV10", "starting_structure": "a calculated one from the Alexandria database"}, "ground_state": {"method": "r²SCAN+rVV10", "program": "dft", "energy_above_hull_meV_per_atom": 39, "magnetic_order": "none"}, "notes_on_the_results": {"notes": ["By Löwdin's projections, In1's p orbital along the axis of Vzz holds 0.60 electrons, and the two across it 0.58 each on average; In2's p orbital along the axis of Vzz holds 0.63 electrons, and the two across it 0.56 each on average. These counts move charge from anions to cations, so they compare only between sites with like neighbours, and to about 0.03 electron. In our tests an imbalance of under 0.2 electron followed the gradient poorly.", "Where the asymmetry is near 1, Vzz's sign and axis say little.", "The remaining notes are on the crystal's structure and ground state.", "The crystal's relaxation moved far from the starting structure.", "The crystal lies 39 meV per atom above another structure of this formula, one from our own calculations in space group Cc.", "In r²SCAN+rVV10, a gap as narrow as this crystal's is often half the real one, or less."]}, "run_times": {"this_property": ["r²SCAN+rVV10 single point with electric field gradients (5 atoms, 243 k-points): 20 s on 4 vCPUs (AMD EPYC).", "r²SCAN+rVV10 single point (5 atoms, 243 k-points): 25 s on 4 vCPUs (AMD EPYC).", "Together these used 3.0 vCPU-minutes."]}}